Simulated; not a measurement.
{"formula": "CsKHgS2", "space_group": "Cmme", "property": "spin–orbit splittings at the band edges", "method": {"name": "r²SCAN with spin–orbit coupling", "program": "dft", "known_error": "In our tests on 11 semiconductors with no atom heavier than tellurium, r²SCAN's split-off energies were typically 5% under the measured ones (in Carrier and Wei, arXiv:cond-mat/0403409), while its gaps are usually too narrow, and its spin splittings have had only one test against measurement (Sakano et al., arXiv:1205.3005)."}, "notes": ["The bands, and so the gap, were made self-consistent with spin–orbit coupling, with no atom moved.", "The crystal has an inversion, which with time reversal keeps every level twofold, so no band's spins are split.", "The remaining notes are on the crystal's structure and ground state.", "The gap in r²SCAN+rVV10 is typically 20 to 30% too narrow, by our tests."], "values": {"r²SCAN_gap_without_the_coupling_eV": 2.6, "r²SCAN_gap_with_the_coupling_eV": 2.58, "valence_top_at": "Γ", "conduction_bottom_at": "Γ", "valence_spin_splitting_meV": 0, "valence_spin_splitting_coefficient_α_eV_Å": 0, "conduction_spin_splitting_meV": 0, "conduction_spin_splitting_coefficient_α_eV_Å": 0}, "structure": {"cell": {"a": 6.831, "b": 15.022, "c": 6.522}, "sites": [["Cs", "4g", 0, 0.25, 0.2684], ["K", "4a", 0.25, 0, 0], ["Hg", "4d", 0, 0, 0.5], ["S", "8m", 0, 0.1211, 0.7241]], "relaxed_in": "r²SCAN+rVV10", "starting_structure": "a calculated one from the Alexandria database"}, "ground_state": {"method": "r²SCAN+rVV10", "program": "dft", "energy_above_hull_meV_per_atom": 51, "magnetic_order": "none"}, "notes_on_the_results": {"notes": ["Without the coupling, neither edge is a threefold level that lies clear of the other bands, so no split-off energy is given."]}, "run_times": {"this_property": ["r²SCAN single point, 2 runs (10 atoms): 8 s (36 k-points) and 14 s (120 k-points) on 4 vCPUs (Intel Xeon).", "r²SCAN single point with band energies, 2 runs (10 atoms, 36 k-points): 10 s (bands at 11 k-points) and 22 s (bands at 51 k-points) on 4 vCPUs (Intel Xeon).", "r²SCAN+SOC single point with band energies (10 atoms, 36 k-points, with a search for the band edges over many further k-points): 16 s on 16 vCPUs (Intel Xeon).", "Together these used 7.9 vCPU-minutes."]}}